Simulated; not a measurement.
{"formula": "Ba3Sr2Pd2", "space_group": "C2/m", "property": "electric field gradients and quadrupole couplings", "method": {"name": "r²SCAN", "program": "our DFT code", "known_error": "In our tests on 74 crystals, 83 quadrupole couplings of various elements lay typically 10% from the measured ones, and within 25% four times in five, though small ones can be far off."}, "notes": ["The gradients are for atoms at rest. Vzz is the tensor's principal value of largest size. A coupling is the size of eQVzz/h, for the isotope's tabulated quadrupole moment Q (Stone, IAEA, INDC(NDS)-0833, 2021). A site's number counts its element's sites in the structure's order.", "The gradient at Pd is what is left of large parts that cancel. In our repeats of gradients over 0.3 × 10²¹ V/m² that passed our other checks, our DFT code's and VASP's sizes differed by over a quarter at 3 of 36 sites of Pd and 12 of 55 of Pt."], "caution": "Some of these results are doubtful; see the notes after them.", "structure": {"cell": {"a": 14.606, "b": 4.285, "c": 10.59, "beta": 116.71}, "sites": [["Ba", "2a", 0, 0, 0], ["Ba", "4i", 0.1184, 0, 0.4226], ["Sr", "4i", 0.3111, 0, 0.1957], ["Pd", "4i", 0.3198, 0, 0.7508]], "relaxed_in": "r²SCAN", "starting_structure": "a calculated one from the Alexandria database"}, "values": {"sites": {"Ba1": {"Vzz_1e21_V_per_m2": 8.23, "asymmetry": 0.23, "Vzz_axis": "at 81° to its shortest bond (to Pd)", "isotope": "137Ba", "quadrupole_coupling_size_MHz": 47.0, "highest_NQR_line_MHz": 23.7}, "Ba2": {"Vzz_1e21_V_per_m2": 2.11, "asymmetry": 0.97, "Vzz_axis": "at 78° to its shortest bond (to Pd)", "isotope": "137Ba", "quadrupole_coupling_size_MHz": 12.0, "highest_NQR_line_MHz": 6.89}, "Sr": {"Vzz_1e21_V_per_m2": 3.99, "asymmetry": 0.1, "isotope": "87Sr", "quadrupole_coupling_size_MHz": 29.4, "highest_NQR_line_MHz": 4.89}, "Pd": {"Vzz_1e21_V_per_m2": -3.04, "asymmetry": 0.75, "isotope": "105Pd", "quadrupole_coupling_size_MHz": 48.5, "highest_NQR_line_MHz": 13.4}}}, "ground_state": {"method": "r²SCAN", "program": "our DFT code", "energy_above_hull_meV_per_atom": 40, "magnetic_order": "none"}, "notes_on_the_results": {"notes": ["At Sr and Pd, a coarser mesh of k-points may change the gradient by up to a quarter, or by 0.04 × 10²¹ V/m² where it is small.", "Where the asymmetry is near 1, Vzz's sign and axis say little.", "The remaining notes are on the crystal's structure and ground state.", "The crystal's relaxation moved far from the starting structure."]}, "run_times": {"this_property": ["Our DFT code, r²SCAN single point with electric field gradients, 2 runs (7 atoms): 17 s (735 k-points) and 25 s (1,458 k-points) on 16 vCPUs (AMD EPYC)."]}}